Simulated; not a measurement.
{"formula": "Sc2MgS", "space_group": "R3m", "property": "relaxed structure and formation energy", "method": {"name": "r²SCAN", "program": "dft", "known_error": "On compounds other than oxides and halides in our tests, it missed measured formation enthalpies by 0.06 eV per atom and volumes by 1.6% on average. Its competing phases and elements may have used any of our builds. Put on one zero, their energies agreed within 0.13 meV per atom in nine of ten, but about one magnetic run in fifty ended in another state."}, "notes": ["A learned potential took the relaxation's first steps, and DFT finished it. No distortion of lower symmetry was looked for, except any that an order of spins or orbitals brings, so the crystal may be unstable against one.", "The hull is built from a list of measured and predicted phases of these elements, in the same method. Most of those were relaxed by a learned potential and then loosely by DFT, which in a few left the potential's cell as it was.", "In our tests the cohesive energies of 22 transition metals missed by 0.4 eV per atom on average, and a compound carries its elements' errors in proportion.", "The states at the Fermi level are averaged over about 0.1 eV.", "A label such as Sc1 counts that element's sites, in the structure's order.", "The formation energy is relative to hcp Sc (ferromagnetic in r²SCAN, unlike the real metal; the moments lower that metal by about 40 meV per Sc atom), hcp Mg and orthorhombic S₈."], "caution": "Some of these results are doubtful; see the notes after them.", "values": {"formation_energy_eV_per_atom": -1.004, "energy_above_hull_meV_per_atom": 77, "cohesive_energy_eV_per_atom": 4.18, "band_gap_eV": 0.0, "states_at_fermi_level_per_eV_per_atom": 0.75, "unenhanced_sommerfeld_coefficient_mJ_per_K2_per_mol_of_atoms": 1.77, "density_g_per_cm3": 2.78, "volume_Å3_per_atom": 21.85, "magnetic_order": "antiferromagnetic", "kind_of_order_is_decided_in_this_method": false, "net_moment_μB_per_formula_unit": 0.0, "dimensions_of_bonding": 3, "is_polar": true, "nearest_neighbours_Å": {"Sc–S": 2.52, "Sc–Mg": 3.26}, "neighbours": {"Sc1": "3 S at 2.52 Å, 3 Mg at 3.26 Å and 9 Sc (6 at 3.52 and 3 at 3.62 Å)", "Sc2": "3 S at 2.53 Å, 3 Mg at 3.31 Å and 9 Sc (6 at 3.52 and 3 at 3.62 Å)", "Mg": "6 Sc (3 at 3.26 and 3 at 3.31 Å) and 6 Mg at 3.52 Å [anticuboctahedron]", "S": "6 Sc (3 at 2.52 and 3 at 2.53 Å) [SSc₆ octahedron]"}, "lowest_mixture_of_other_formulas": [{"formula": "ScMg", "space_group": "Pm-3m", "share_of_atoms": 0.5, "formation_energy_eV_per_atom": -0.039, "structure_is_from": "the Materials Project"}, {"formula": "ScS", "space_group": "P6_3/mmc", "share_of_atoms": 0.5, "formation_energy_eV_per_atom": -2.123, "structure_is_by_analogy": true}], "energy_above_that_mixture_meV_per_atom": 77}, "structure": {"cell": {"a": 3.516, "c": 24.49}, "sites": [["Sc", "3a", 0, 0, 0], ["Sc", "3a", 0, 0, 0.2109], ["Mg", "3a", 0, 0, 0.4375], ["S", "3a", 0, 0, 0.6059]], "relaxed_in": "r²SCAN", "before_relaxation": {"source": "a calculated one from the Alexandria database", "space_group": "R3m", "cell": {"a": 3.525, "c": 24.42}, "sites": [["Sc", "3a", 0, 0, 0], ["Sc", "3a", 0, 0, 0.2111], ["Mg", "3a", 0, 0, 0.4386], ["S", "3a", 0, 0, 0.606]]}}, "notes_on_the_results": {"notes": ["Through its 3 S, each Sc shares edges with 3 Sc, and corners with 9 Sc (Sc–S–Sc 88 to 180°). That count leaves out Mg.", "Another structure of this formula, one from Alexandria in space group R-3m, lies 40 meV per atom below the crystal. That structure has a formation energy of −1.044 eV per atom and 21.5 Å³ per atom, and is listed with 4 atoms in its primitive cell. On its own mesh of k-points, that structure's gap is zero in r²SCAN.", "The magnetic order is undecided, since the lowest states are too close to rank with confidence. DFT often gives a metal weak moments that the real one lacks, so this one's may not be real."]}, "run_times": {"relaxation_and_ground_state": ["The learned potential PET-MAD, first guess at the structure, which DFT may not use (4 atoms): 9 s on 4 vCPUs (AMD EPYC).", "r²SCAN single point, 6 runs: from 6 s (4 atoms, 432 k-points, light settings) to 76 s (8 atoms, 200 k-points, spin-polarised, light settings) on 4 vCPUs (Intel Xeon), summing to 2.3 min.", "r²SCAN single point, 2 runs (8 atoms, spin-polarised): 19 s (216 k-points, light settings) and 20 s (1,323 k-points) on 16 vCPUs.", "r²SCAN relaxation, 2 runs (4 atoms, 512 k-points): 19 s (4 steps) and 68 s (spin-polarised, 5 steps) on 4 vCPUs (Intel Xeon).", "r²SCAN relaxation, 3 runs (4 atoms): from 9 s (2,646 k-points, 5 steps) to 41 s (2,646 k-points, spin-polarised, 4 steps) on 16 vCPUs, summing to 85 s.", "r²SCAN single point with band energies (8 atoms, 1,323 k-points, bands at 148 k-points, spin-polarised): 45 s on 16 vCPUs (Intel Xeon).", "Together these used 61 vCPU-minutes."]}}